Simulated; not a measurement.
{"formula": "Fe5Ni2", "space_group": "I4/mmm", "property": "magnetic ground state among collinear orders", "method": {"name": "r²SCAN", "program": "dft", "known_error": "On metals of V to Ni other than oxides and halides in our tests, it told rightly whether a magnet has a net moment or is an antiferromagnet in 82 of 96, made strong magnets' net moments 14% too large on average, and gave moments to 13 of 22 that have no magnetic order. Its competing phases and elements may have used one too. Put on one zero, their energies agreed within 0.13 meV per atom in nine of ten, but about one magnetic run in fifty ended in another state."}, "notes": ["The moments are spins alone, and a site's is that within a sphere whose radius is about 0.4 of its atom's shortest bond.", "A label such as Fe1 counts that element's sites, in the structure's order.", "Moments that are too large can reverse the polarisation's sign, as they do in iron.", "r²SCAN puts the magnetic metals Cr, Fe and Co too low in energy beside many of their compounds, so one that has been made can seem unstable, most of all where that element is among its competing phases.", "In our tests r²SCAN made most magnetic metals' net moments too large, a few by over half. A weak moment can be several times too large, and even a large one may not be real."], "caution": "Some of these results are doubtful; see the notes after them.", "values": {"magnetic_order": "ferromagnetic", "kind_of_order_is_decided_in_this_method": false, "net_moment_μB_per_formula_unit": 15.1, "magnetisation_T": 2.19, "site_moments_μB": {"Fe1": 2.76, "Fe2": 2.97, "Fe3": 2.77, "Ni": 0.83}, "spin_polarisation_at_fermi_level_percent": -67, "list_of_orders": [{"order": "parallel spins", "energy_meV_per_magnetic_atom": 0}, {"order": "spins opposed in none of the Fe1–Fe3 pairs at 2.47 Å, none of the Fe2–Fe3 pairs at 2.49 Å and all of the Fe2–Fe2 pairs at 4.59 Å", "energy_meV_per_magnetic_atom": 3.1}, {"order": "spins opposed in none of the Fe1–Fe3 pairs at 2.47 Å, half of the Fe2–Fe3 pairs at 2.49 Å and all of the Fe2–Fe2 pairs at 4.59 Å", "energy_meV_per_magnetic_atom": 96}, {"order": "spins opposed in all of the Fe1–Fe3 pairs at 2.47 Å, half of the Fe2–Fe3 pairs at 2.49 Å and all of the Fe2–Fe2 pairs at 4.59 Å", "energy_meV_per_magnetic_atom": 315}]}, "structure": {"cell": {"a": 2.844, "c": 19.848}, "sites": [["Fe", "2a", 0, 0, 0], ["Fe", "4e", 0, 0, 0.146], ["Fe", "4e", 0, 0, 0.428], ["Ni", "4e", 0, 0, 0.2872]], "relaxed_in": "r²SCAN", "starting_structure": "a calculated one from the Alexandria database"}, "ground_state": {"method": "r²SCAN", "program": "dft", "energy_above_hull_meV_per_atom": 46}, "notes_on_the_results": {"notes": ["By their coarse meshes of k-points, the list's energies can be several meV off.", "The polarisation is averaged over about 0.1 eV, and is negative since it favours the minority spin.", "In a separate calculation of its elastic constants at 0 K, a strain lowered the structure's energy, so it came out mechanically unstable. These values are for it undistorted.", "The magnetic order is undecided, since the lowest states are too close to rank with confidence. One of them has opposed spins and no net moment, and the values are for another.", "This is the lowest state found from 26 collinear starts. The list's distances and energies, per Fe or Ni atom, are from rougher runs with fewer k-points, on the structure relaxed from parallel spins. With the two compared states relaxed and with the full k-points, the best other state lies 2.8 meV per Fe or Ni atom higher. The list leaves out further states, from +98 up."]}}